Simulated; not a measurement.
{"formula": "V5S8", "space_group": "C2/m", "property": "surface energy and band edges", "of": {"face": "(1 1 -1)", "termination": "S, with S at 0.12 Å and V at 0.28 Å beneath it as cut"}, "method": {"name": "r²SCAN on a slab, with HSE06 for the band edges that are marked so", "program": "dft", "known_error": "Magnets with a gap are untested, and on ten faces of other crystals ionisation energies were on average 0.8 eV too low in r²SCAN and 0.4 eV off in HSE06, and up to 1.7 and 1.1 too low."}, "notes": ["The slab was started in the crystal's magnetic order, and no other was tried at the face.", "The moments are sizes, for each element's outermost atoms, however deep those lie. Each is within a sphere whose radius is about 0.4 of its atom's shortest bond, so a change in that bond at the face changes the value by that alone.", "The cut breaks 9.3 V–S (2.44 to 2.49 Å) bonds per nm², for the two new faces together.", "The slab's atoms weren't shaken in DFT, so any distortion that orders the orbitals at the face may have been missed. In our tests with a U on six faces whose ions have a choice of orbitals, shaking lowered two surface energies, by 12 and 23%.", "The slab is bare and stoichiometric. A learned potential (PET-OMat) chose its cut and starting positions, from which r²SCAN relaxed it, with its middle held. A reconstruction may have been missed.", "The remaining notes are on the crystal's structure and ground state.", "r²SCAN can choose the wrong magnetic order, or give one to a crystal that really has none."], "caution": "The crystal's structure or ground state is in some doubt; see the notes after the results.", "structure": {"cell": {"a": 11.388, "b": 6.846, "c": 8.058, "beta": 134.02}, "sites": [["V", "2a", 0, 0, 0], ["V", "4h", 0, 0.2804, 0.5], ["V", "4i", 0.2778, 0, 0.0352], ["S", "4i", 0.0141, 0, 0.3186], ["S", "4i", 0.4435, 0, 0.6577], ["S", "8j", 0.21, 0.2457, 0.1675]], "relaxed_in": "r²SCAN", "starting_structure": "a calculated one from the Materials Project", "slab": {"atoms": 78, "thickness_A": 31.4, "surface_cell": {"a": 6.6, "b": 6.76, "gamma": 75.7}}}, "values": {"surface_energy_J_per_m2": 0.45, "ionisation_energy_eV": 5.56, "electron_affinity_eV": 5.4, "ionisation_energy_hse06_eV": 6.23, "electron_affinity_hse06_eV": 5.16, "gap_at_face_eV": 0.16, "tensile_surface_stress_averaged_over_directions_N_per_m": 0.0, "outer_atoms_move_out_from_slab_middle_A": {"S": 0.07}, "moment_within_spheres_of_topmost_atoms_μB": {"V": 1.19}, "their_moment_within_spheres_in_the_crystal_μB": {"V": 1.44}}, "ground_state": {"method": "r²SCAN", "program": "dft", "energy_above_hull_meV_per_atom": 0, "magnetic_order": "antiferromagnetic"}, "notes_on_the_results": {"notes": ["The remaining notes are on the crystal's structure and ground state.", "Only estimates put some other structures of this formula higher, so one may still be lower. They rest partly on a stored DFT result in the DFT code's r²SCAN+rVV10, shifted by a fit to the scale of the DFT code's r²SCAN, and partly on a structure that a learned potential relaxed, and DFT didn't.", "In its magnetic order, a distortion strains the crystal by up to 0.9% and shifts atoms by up to 0.07 Å, which is averaged out in the structure that is given.", "Calculated moments can open a gap as narrow as this crystal's in one that is really a metal, as r²SCAN's do in TaSe₂, though a real gap may also be wider."]}, "run_times": {"this_property": ["The learned potential PET-OMat, first guess at the structure, which DFT may not use (26 atoms): 10 s on 4 vCPUs (Intel Xeon).", "The learned potential PET-OMat, screening and relaxations of candidate slabs, 4 runs: from 57 s (at most 96 atoms, 1 face) to 5.3 min (at most 200 atoms, 5 faces) on 16 vCPUs, summing to 12 min.", "r²SCAN relaxation in a fixed cell, 5 runs (spin-polarised, cell with vacuum): from 19 min (52 atoms, 16 k-points, 7 steps) to 4.2 h (130 atoms, 9 k-points, 6 steps) on 16 vCPUs, summing to 7.2 h.", "r²SCAN relaxation in a fixed cell (52 atoms, 8 k-points, spin-polarised, cell with vacuum, 6 steps): 37 min on 32 vCPUs (AMD EPYC).", "r²SCAN single point, 13 runs (spin-polarised): from 23 s (26 atoms, 81 k-points) to 1.9 h (130 atoms, 9 k-points, cell with vacuum) on 16 vCPUs, summing to 4.0 h.", "r²SCAN single point (130 atoms, 36 k-points, spin-polarised, cell with vacuum): 57 min on 32 vCPUs (AMD EPYC).", "r²SCAN single point with band energies, 4 runs (spin-polarised): from 23 s (26 atoms, 18 k-points, bands at 1 k-point) to 30 min (78 atoms, 25 k-points, bands at 20 k-points, cell with vacuum) on 16 vCPUs, summing to 58 min.", "r²SCAN single point with band energies (130 atoms, 9 k-points, bands at 14 k-points, spin-polarised, cell with vacuum): 20 min on 32 vCPUs (AMD EPYC).", "HSE06 single point with band energies (26 atoms, 18 k-points, bands at 3 k-points, spin-polarised): 13 min on 16 vCPUs (Intel Xeon).", "HSE06 single point (52 atoms, 9 k-points, spin-polarised, cell with vacuum): 2.9 h on 16 vCPUs (AMD EPYC).", "r²SCAN relaxation in a fixed cell, with its SCF unconverged (52 atoms, 8 k-points, spin-polarised, cell with vacuum): 13 min on 16 vCPUs (AMD EPYC).", "HSE06 single point, with its SCF unconverged (78 atoms, 4 k-points, spin-polarised, cell with vacuum): 13 min on 32 vCPUs (AMD EPYC).", "HSE06 single point, unfinished (78 atoms, 4 k-points, spin-polarised, cell with vacuum): 10 h on 32 vCPUs (AMD EPYC).", "Together these used 638 vCPU-hours.", "These runs were for 3 cuts of its faces together."]}}